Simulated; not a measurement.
{"formula": "Ag2Al2Te3S", "space_group": "C2", "property": "infrared spectrum", "method": {"name": "r²SCAN+rVV10, from the harmonic vibrations at Γ and the Born charges, with the response to a field in r²SCAN", "program": "dft", "known_error": "In our tests of r²SCAN on 200 measured infrared and Raman lines of 41 crystals, half of the frequencies were within 1.6% and nine in ten within 7%, soft ones worst, but no intensity was compared with a measurement."}, "notes": ["By symmetry, the optical modes are 10A + 11B, seen in both Raman and infrared spectra.", "Only a few kinds of bond are examined in naming a mode's motion, so it may also stretch others.", "The lines are at their harmonic, transverse frequencies. Stability away from Γ wasn't calculated. Intensities are areas, averaged over directions and for a mole of the formula as it's written. A relative one has the largest as 100. Brackets give the direction of the field that is absorbed. Only the main shares of the kinetic energy are given.", "The values leave out spin–orbit coupling.", "The remaining notes are on the crystal's structure and ground state.", "r²SCAN+rVV10 puts Cu's and Ag's filled d levels too high, so such a compound's gap is typically 0.6 to 1.1 eV too narrow, and can close."], "structure": {"cell": {"a": 12.931, "b": 6.252, "c": 6.12, "beta": 116.75}, "sites": [["Ag", "4c", 0.1121, 0, 0.8313], ["Al", "4c", 0.1183, 0.4647, 0.3849], ["Te", "2a", 0, 0.7032, 0], ["Te", "4c", 0.2476, 0.2207, 0.2635], ["S", "2b", 0, 0.2751, 0.5]], "relaxed_in": "r²SCAN+rVV10", "starting_structure": "a calculated one, made by putting other elements into a structure from the Materials Project or the Crystallography Open Database and relaxing it with the learned potential PET-OMat"}, "values": {"infrared_active_lines": 21, "strongest_line_cm-1": 405, "its_intensity_km_per_mol": 711, "total_intensity_km_per_mol": 2215, "highest_polar_longitudinal_frequency_cm-1": 434, "lines": [{"frequency_cm-1": 26, "symmetry": "A (∥ b)", "relative_intensity": 0, "raman_active": true, "kinetic_energy": "Ag 63%, Te 32%"}, {"frequency_cm-1": 34, "symmetry": "B (⊥ b)", "relative_intensity": 0, "raman_active": true, "kinetic_energy": "Ag 62%, Te 32%"}, {"frequency_cm-1": 56, "symmetry": "A (∥ b)", "relative_intensity": 0, "raman_active": true, "kinetic_energy": "Ag 78%, Te 18%"}, {"frequency_cm-1": 60, "symmetry": "B (⊥ b)", "relative_intensity": 0, "raman_active": true, "kinetic_energy": "Ag 46%, Te 41%"}, {"frequency_cm-1": 80, "symmetry": "A (∥ b)", "relative_intensity": 0, "raman_active": true, "kinetic_energy": "Te 55%, Ag 34%"}, {"frequency_cm-1": 86, "symmetry": "B (⊥ b)", "relative_intensity": 2, "raman_active": true, "kinetic_energy": "Ag 39%, Te 37%"}, {"frequency_cm-1": 120, "symmetry": "B (⊥ b)", "relative_intensity": 2, "raman_active": true, "kinetic_energy": "Te 62%, Ag 30%"}, {"frequency_cm-1": 121, "symmetry": "A (∥ b)", "relative_intensity": 2, "raman_active": true, "kinetic_energy": "Te 64%, Ag 31%"}, {"frequency_cm-1": 126, "symmetry": "B (⊥ b)", "relative_intensity": 3, "raman_active": true, "kinetic_energy": "Te 67%, Ag 30%"}, {"frequency_cm-1": 134, "symmetry": "B (⊥ b)", "relative_intensity": 1, "raman_active": true, "kinetic_energy": "Te 77%, Ag 21%"}, {"frequency_cm-1": 135, "symmetry": "A (∥ b)", "relative_intensity": 0, "raman_active": true, "kinetic_energy": "Te 78%, Ag 21%"}, {"frequency_cm-1": 137, "symmetry": "A (∥ b)", "relative_intensity": 2, "raman_active": true, "kinetic_energy": "Te 65%, Ag 35%"}, {"frequency_cm-1": 200, "symmetry": "B (⊥ b)", "relative_intensity": 2, "raman_active": true, "kinetic_energy": "Te 41%, S 30%, Al 28%"}, {"frequency_cm-1": 214, "symmetry": "A (∥ b)", "relative_intensity": 0, "raman_active": true, "kinetic_energy": "S 62%, Al 23%"}, {"frequency_cm-1": 216, "symmetry": "B (⊥ b)", "relative_intensity": 10, "raman_active": true, "kinetic_energy": "S 88%"}, {"frequency_cm-1": 289, "symmetry": "B (⊥ b)", "relative_intensity": 66, "raman_active": true, "kinetic_energy": "Al 82%, Te 18%"}, {"frequency_cm-1": 304, "symmetry": "A (∥ b)", "relative_intensity": 31, "raman_active": true, "kinetic_energy": "Al 85%, Te 15%"}, {"frequency_cm-1": 319, "symmetry": "A (∥ b)", "relative_intensity": 25, "raman_active": true, "kinetic_energy": "Al 92%"}, {"frequency_cm-1": 325, "symmetry": "B (⊥ b)", "relative_intensity": 28, "raman_active": true, "kinetic_energy": "Al 91%"}, {"frequency_cm-1": 388, "symmetry": "A (∥ b)", "relative_intensity": 36, "raman_active": true, "kinetic_energy": "Al 71%, S 29%", "motion": "stretches Al–S"}, {"frequency_cm-1": 405, "symmetry": "B (⊥ b)", "relative_intensity": 100, "raman_active": true, "kinetic_energy": "S 54%, Al 46%", "motion": "stretches Al–S"}]}, "ground_state": {"method": "r²SCAN+rVV10", "program": "dft", "energy_above_hull_meV_per_atom": 37, "magnetic_order": "none"}, "notes_on_the_results": {"notes": ["The Born charges, as means over directions and each element's atoms, are 1.07 for Ag, 2.55 for Al, −1.63 for Te and −2.35 for S. A line's dipole needn't follow from the mean Born charges, since their principal values run from −2.32 to −0.97 for Te and from −3.23 to −1.65 for S."]}, "run_times": {"this_property": ["r²SCAN+rVV10 finite-difference Γ-point phonons with their ground state (8 atoms, 72 k-points): 88 s on 16 vCPUs (AMD EPYC).", "r²SCAN DFPT permittivity and Born charges with their ground state (8 atoms, 72 k-points, further k-points of its own for the field's response): 35 s on 16 vCPUs (AMD EPYC).", "Together these used 33 vCPU-minutes."]}}